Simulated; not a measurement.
{"formula": "SrAs2O6", "space_group": "C2/c", "property": "electric field gradients and quadrupole couplings", "method": {"name": "r²SCAN", "program": "dft", "known_error": "In our tests on 74 crystals, 83 quadrupole couplings of various elements lay typically 10% from the measured ones, and within 25% four times in five, though small ones can be far off."}, "notes": ["The gradients are for atoms at rest. Vzz is the tensor's principal value of largest size. A coupling is the size of eQVzz/h, for the isotope's tabulated quadrupole moment Q (Stone, IAEA, INDC(NDS)-0833, 2021). A site's number counts its element's sites in the structure's order.", "The remaining notes are on the crystal's structure and ground state.", "The gap in r²SCAN is typically 20 to 30% too narrow, by our tests."], "caution": "Some of these results are doubtful; see the notes after them.", "structure": {"cell": {"a": 7.177, "b": 17.461, "c": 4.956, "beta": 131.12}, "sites": [["Sr", "4e", 0, 0.1477, 0.25], ["As", "4e", 0, 0.5346, 0.25], ["As", "4e", 0, 0.6906, 0.25], ["O", "8f", 0.1582, 0.2668, 0.6578], ["O", "8f", 0.1889, 0.4677, 0.621], ["O", "8f", 0.1931, 0.3829, 0.0587]], "relaxed_in": "r²SCAN", "starting_structure": "a guess, made by putting other elements into another crystal's structure, and relaxing or resizing it with learned potentials"}, "values": {"sites": {"Sr": {"Vzz_1e21_V_per_m2": 4.63, "asymmetry": 0.2, "isotope": "87Sr", "quadrupole_coupling_size_MHz": 34.1, "highest_NQR_line_MHz": 5.67}, "As1": {"Vzz_1e21_V_per_m2": -2.63, "asymmetry": 0.3, "Vzz_axis": "along c", "isotope": "75As", "quadrupole_coupling_size_MHz": 19.8, "highest_NQR_line_MHz": 10.0}, "As2": {"Vzz_1e21_V_per_m2": -15.6, "asymmetry": 0.93, "Vzz_axis": "at 27° to its shortest bond (to O)", "isotope": "75As", "quadrupole_coupling_size_MHz": 117, "highest_NQR_line_MHz": 66.4}, "O1": {"Vzz_1e21_V_per_m2": 14.3, "asymmetry": 0.11, "isotope": "17O", "quadrupole_coupling_size_MHz": 8.83, "highest_NQR_line_MHz": 2.64}, "O2": {"Vzz_1e21_V_per_m2": -12.3, "asymmetry": 0.84, "isotope": "17O", "quadrupole_coupling_size_MHz": 7.62, "highest_NQR_line_MHz": 2.07}, "O3": {"Vzz_1e21_V_per_m2": -11.4, "asymmetry": 0.84, "isotope": "17O", "quadrupole_coupling_size_MHz": 7.08, "highest_NQR_line_MHz": 1.92}}}, "ground_state": {"method": "r²SCAN", "program": "dft", "energy_above_hull_meV_per_atom": 40, "magnetic_order": "none"}, "notes_on_the_results": {"notes": ["By Löwdin's projections, As1's p orbital along the axis of Vzz holds 0.66 electrons, and the two across it 0.66 each on average; As2's p orbital along the axis of Vzz holds 0.67 electrons, and the two across it 0.66 each on average. These counts move charge from anions to cations, so they compare only between sites with like neighbours, and to about 0.03 electron. In our tests an imbalance of under 0.2 electron followed the gradient poorly.", "Where the asymmetry is near 1, Vzz's sign and axis say little.", "The remaining notes are on the crystal's structure and ground state.", "The crystal lies 40 meV per atom above another structure of this formula, one from the Materials Project in space group P6_3/mcm."]}, "run_times": {"this_property": ["r²SCAN single point with electric field gradients (18 atoms, 189 k-points): 8 s on 16 vCPUs (AMD EPYC).", "r²SCAN single point (18 atoms, 189 k-points): 11 s on 16 vCPUs (AMD EPYC).", "Together these used 5.1 vCPU-minutes."]}}